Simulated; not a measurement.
{"step": "CO* → C* + O*", "covered_by": "Al*, 24 in the cell, or 17.5 a nm²", "face": "γ-TiAl(110)", "about": "Part of a network of reactions for the thermal atomic layer deposition of TiAl on itself. The slab was cut from the crystal at rev-vdW-DF2's lattice (a = 2.808, c = 4.064 Å), and is 8.4 Å thick, with its lowest 57% of atoms held and Al outermost. Its indices are those of the usual four-atom cell, whose a is √2 times that one. In rev-vdW-DF2 it had the lowest surface energy, by only 1 to 3%, of 8 endings of 5 low-index faces that aren't polar, each in its smallest cell, at chemical potentials midway between those of the film's equilibria with its two neighbouring solids. In rev-vdW-DF2's tests of this slab with Cl, CO and an adatom, a finer k-mesh than the energies' moved an energy of adsorption by up to 0.02 eV (1.3%), a wider cell (where the site was the same) by 0.02 eV (1.4%), and more held layers by 0.09 eV (6.0%), where the percentages are of those energies' mean size. The film is taken to be this form of the crystal, though it may grow in another, or be amorphous. The clean slab has no moment in rev-vdW-DF2, but r²SCAN+rVV10 has a magnetic state that is 5 meV an atom lower, which isn't used.", "method": "Plane-wave PAW DFT in our DFT code. rev-vdW-DF2 made the structures and vibrations, from starts that learned potentials proposed, and r²SCAN+rVV10, optB88-vdW and RPBE are single points on those structures. optB88-vdW is close kin to rev-vdW-DF2, so their agreement shows little. RPBE has no dispersion, so it binds large fragments too weakly, to the slab and to each other. A star marks what is adsorbed. Energies are electronic, with no zero-point energy unless they say so. PET-MAD ran with D3 dispersion. The slab is Al48Ti36, with its lowest 48 atoms held, in a cell of 1.37 nm² by 25 Å, with a dipole correction. Its k-mesh is 2×2 shifted for structures and 3×3 for energies, which are extrapolated from a Gaussian smearing of 0.2 eV. Each energy had a search for lower electronic states. rev-vdW-DF2's also tested for a magnet, and the other methods have spin only where it found one. In a bond or a structure the slab's atoms are marked (s) and the layer's (l), and z is from the slab's highest atom under the layer alone. Atoms count as bonded within 1.22 times the sum of their covalent radii plus 0.1 Å, and hollows of different stacking aren't told apart. Wavenumbers are with the slab held still, so by the reduced mass the stretch of a bond to one of its atoms is too low, by up to about half where that atom is much the lighter. The layer is held still too, so the stretch of a heavy atom's bond to one of its light atoms can be several times too low. The layer serves as the surface. Its atoms stay near their places in the lowest arrangement found in which all touch the slab, and none of the slab's moves by over about 1.8 Å. Each energy is taken against that layer alone. Whatever the equation names is added to the whole layer. Whether such a layer would form, or last at a process's temperature, isn't tested here. Each reactant and product is at its lowest found, in a cell of its own with the whole layer.", "the_layer_alone_in_rev-vdW-DF2": {"copies_by_their_bonds": {"Al to 4 Al and 1 Ti": 12, "Al to 1 Al": 12}, "contacts_of_bonding_length_between_copies": {"Al–Al": 72}}, "search": "The learned potential PET-MAD began 18 scans and 40 guesses with the bonds half made, and refined the lowest. DFT tried 2 of its lowest paths, and a lower one may exist. Moves between sites are taken to be faster than the step.", "known_errors": ["Against 15 barriers of small molecules on Ru, Rh, Ir and NiAl, derived from measurements (three are those of functionals that match molecular beams, one of them RPBE), the mean absolute error was 0.41 eV (46% of the mean size) in rev-vdW-DF2, 0.50 (55%) in r²SCAN+rVV10, 0.35 (39%) in optB88-vdW and 0.16 (18%) in RPBE. On average rev-vdW-DF2 put the 7 from the gas 0.56 eV (77%) too low, the 5 splittings on the surface 0.29 eV (31%) too low and the 3 recombinations 0.28 eV (22%) too high. In rev-vdW-DF2, 29 differences between them of over 0.2 eV (0.87 on average) were 58% off, and 86% had the right sign. So rev-vdW-DF2 missed our pass mark (0.2 eV and 25%, with differences under 50% off and 85% right in sign). RPBE met it. Trends between faces are barely tested. No measured case had a halogen, a precursor or a large ligand, or was on Mo or a silicide.", "That check is of clean faces. Among spectators only two values were checked, water's binding among O on Ru and CO's barrier to burning among O on Rh (with 0.44 of a layer, against the measured 0.5), and the mean absolute error was 0.18 eV (20% of the mean size) in rev-vdW-DF2, 0.33 (37%) in r²SCAN+rVV10, 0.18 (21%) in optB88-vdW and 0.27 (30%) in RPBE. These are too few for a pass.", "A lower arrangement may exist. A fragment that is no step's reactant has seldom had such a start.", "Of 161 random states and tops on covered faces, a search twice as long from another seed found one lower by over 0.1 eV for 29 (18%), by 1.12 eV at most, and only a higher one for 25. It found one for 1 of the 2 that had none.", "In 14 random cases with no spin in the narrower cells, VASP's r²SCAN+rVV10 gave the saddles' heights over their two ends within 0.008 eV of this program's on average (1.0% of their mean size), and 0.04 eV at worst."], "outcome": "The top is a saddle that was converged on DFT's forces, with a negative curvature along its mode. DFT relaxations from its two sides gave the structures before and after it. Those could stop at 0.05 eV/Å, so either may be a shelf and no true minimum.", "top_above_the_reactants_eV": {"covered": {"rev-vdW-DF2": 0.1, "r²SCAN+rVV10": 0.08, "optB88-vdW": 0.06, "RPBE": 0.12, "range": "0.06 eV, of values near zero (0.04 eV without RPBE)"}, "clean": {"rev-vdW-DF2": 0.35, "r²SCAN+rVV10": 0.38, "optB88-vdW": 0.29, "RPBE": 0.51}}, "top_above_the_free_molecule_eV": {"covered": {"rev-vdW-DF2": -0.63, "r²SCAN+rVV10": -0.62, "optB88-vdW": -0.76, "RPBE": 0.21, "range": "0.97 eV, 175% of their mean size (0.14 eV without RPBE)", "signs": "differ, but only by RPBE's"}, "clean": {"rev-vdW-DF2": -1.25, "r²SCAN+rVV10": -1.32, "optB88-vdW": -1.29, "RPBE": -0.39}}, "top_above_the_products_eV": {"covered": {"rev-vdW-DF2": 1.83, "r²SCAN+rVV10": 1.9, "optB88-vdW": 1.92, "RPBE": 1.82, "range": "0.10 eV, 5% of their mean size (0.09 eV without RPBE)"}, "clean": {"rev-vdW-DF2": 2.33, "r²SCAN+rVV10": 2.5, "optB88-vdW": 2.4, "RPBE": 2.18}}, "reaction_energy_eV": {"covered": {"rev-vdW-DF2": -1.73, "r²SCAN+rVV10": -1.81, "optB88-vdW": -1.86, "RPBE": -1.71, "range": "0.15 eV, 8% of their mean size (0.13 eV without RPBE)", "signs": "agree"}, "clean": {"rev-vdW-DF2": -1.97, "r²SCAN+rVV10": -2.12, "optB88-vdW": -2.11, "RPBE": -1.67}}, "rise_of_the_top_from_the_clean_face_eV": {"rev-vdW-DF2": 0.62, "r²SCAN+rVV10": 0.69, "optB88-vdW": 0.53, "RPBE": 0.6, "range": "0.16 eV, 26% of their mean size (0.16 eV without RPBE)", "signs": "agree"}, "rates": {"about": "By transition-state theory, at kT/h over the highest in free energy of the top and the two sides, with no tunnelling, diffusion or count of equivalent paths. Where two fragments meet, a constant is per site, and is to be multiplied by both coverages. The adsorbate's atoms vibrate harmonically on a rigid slab, with imaginary modes and those under 50 cm⁻¹ raised to that, which understates the entropy of what is loosely bound. They leave out the layer's own vibrations and the entropy of its arrangements.", "°C": [200, 300, 400], "forward": {"rev-vdW-DF2_zero_point_change_to_the_top_eV": -0.03, "rev-vdW-DF2_prefactor_over_the_top_at_300_°C_per_s": "6.9e+12", "log10_rate_constant_per_s": {"rev-vdW-DF2": [12.0, 12.2, 12.3], "r²SCAN+rVV10": [12.2, 12.3, 12.4], "optB88-vdW": [12.4, 12.5, 12.6], "RPBE": [11.8, 12.0, 12.2], "range": [0.6, 0.5, 0.4], "range_without_RPBE": [0.4, 0.3, 0.3]}}, "backward": {"rev-vdW-DF2_zero_point_change_to_the_top_eV": -0.04, "rev-vdW-DF2_prefactor_over_the_top_at_300_°C_per_s": "6.5e+12", "log10_rate_constant_per_s": {"rev-vdW-DF2": [-6.3, -2.9, -0.5], "r²SCAN+rVV10": [-7.0, -3.5, -1.0], "optB88-vdW": [-7.3, -3.7, -1.2], "RPBE": [-6.2, -2.9, -0.5], "range": [1.1, 0.8, 0.7], "range_without_RPBE": [1.0, 0.8, 0.7]}}, "from_the_gas": {"about": "Of an ideal gas that is trapped at every collision, and then either leaves or takes this step, on 15 sites a nm².", "collisions_per_site_and_s_at_10_Pa": [15000.0, 14000.0, 13000.0], "log10_chance_per_collision": {"rev-vdW-DF2": [0.0, 0.0, -0.1], "r²SCAN+rVV10": [0.0, 0.0, -0.1], "optB88-vdW": [0.0, 0.0, 0.0], "RPBE": [-6.2, -5.8, -5.4], "range": [6.2, 5.8, 5.4], "range_without_RPBE": [0.0, 0.0, 0.1]}}}, "in_rev-vdW-DF2": {"apart": {"CO*": "C to 3 Al; O to 2 Al", "C*": "C to 4 Al", "O*": "O to 2 Al"}, "along_the_path": {"before": {"eV_against_the_top_on_the_structures_mesh": -0.11, "parting_C1–O2_Å": 1.51, "bonded": "C to 3 Al; O to 2 Al"}, "top": {"eV_against_the_top_on_the_structures_mesh": 0.0, "parting_C1–O2_Å": 1.82, "bonded": "C to 3 Al; O to 2 Al"}, "after": {"eV_against_the_top_on_the_structures_mesh": -1.59, "parting_C1–O2_Å": 4.04, "bonded": "C to 4 Al; O to 2 Al"}}, "at_the_top": {"bonds_to_the_slab_Å": {"C1–Al(l)": [2.0, 2.0, 2.01], "O2–Al(l)": [1.85, 1.85]}, "bader_charge_e": -3.28, "bader_charges_e": {"C1": -1.86, "O2": -1.42}, "work_function_eV": {"the_layer_alone": 4.44, "with_it": 4.4}, "wavenumbers_cm-1": "393i 260 395 470 487 545", "structure_Å": "C1 0.00 0.00 3.09; O2 -1.73 -0.02 3.64; Al(l) 1.20 -1.60 2.90; Al(l) 1.19 1.60 2.92; Al(l) -0.46 0.01 1.14; Al(l) -2.42 -1.56 2.87; Al(l) -2.42 1.51 2.86"}}, "run_times": ["a search for a fragment's layers with the learned potential PET-MAD (114 atoms): 3,559 s on 16 vCPUs (AMD EPYC).", "anneals by molecular dynamics, and relaxations with a learned potential, and not DFT (108 atoms): 106 s on one shared H100.", "relaxations with a learned potential, and not DFT (108 atoms): 1 s on one shared H100.", "rev-vdW-DF2 relaxation of a slab in our DFT code, 2 runs (108 atoms): 40 to 77 s each on 16 vCPUs (AMD EPYC, Intel Xeon).", "rev-vdW-DF2 single point on a slab in our DFT code, with a search for lower electronic states, 3 runs (108 to 110 atoms): 25 to 1,002 s each on 16 vCPUs (AMD EPYC, Intel Xeon).", "a search for a fragment's poses with the learned potential PET-MAD (110 atoms): 194 s on 16 vCPUs (Intel Xeon).", "a search for a step's saddles with the learned potential PET-MAD (110 atoms): 2,783 s on 16 vCPUs (Intel Xeon).", "rev-vdW-DF2 search for a saddle and its ends in our DFT code, with the learned potential PET-MAD choosing the steps (110 atoms): 1,128 s on 16 vCPUs (Intel Xeon).", "r²SCAN+rVV10 single point on a slab in our DFT code, with a search for lower electronic states, 2 runs (108 to 110 atoms): 210 to 340 s each on 16 vCPUs (AMD EPYC, Intel Xeon).", "optB88-vdW single point on a slab in our DFT code, with a search for lower electronic states, 2 runs (108 to 110 atoms): 58 to 60 s each on 16 vCPUs (AMD EPYC).", "RPBE single point on a slab in our DFT code, with a search for lower electronic states, 2 runs (108 to 110 atoms): 54 to 65 s each on 16 vCPUs (AMD EPYC, Intel Xeon).", "rev-vdW-DF2 force constants of an adsorbate by finite differences in our DFT code (110 atoms): 345 s on 16 vCPUs (Intel Xeon)."]}